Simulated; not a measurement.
{"formula": "TbY3S6", "space_group": "P2_1/m", "property": "relaxed structure and formation energy", "method": {"name": "r²SCAN", "program": "our DFT code", "known_error": "On compounds of trivalent lanthanides with 4f in the core in our tests, it missed measured volumes by 1.5% and five formation enthalpies by 0.1 eV per atom on average. Its competing phases and elements may have used any of our builds. Put on one zero, their energies agreed within 0.13 meV per atom in nine of ten, but about one magnetic run in fifty ended in another state."}, "notes": ["A learned potential took the relaxation's first steps, and DFT finished it. No distortion of lower symmetry was looked for, except any that an order of spins or orbitals brings, so the crystal may be unstable against one.", "The hull is built from a list of measured and predicted phases of these elements, in the same method. Most of those were relaxed by a learned potential and then loosely by DFT, which in a few left the potential's cell as it was.", "A label such as Y1 counts that element's sites, in the structure's order.", "Our list of phases has no other structure of this formula, so none was compared.", "Tb is calculated as trivalent, with its 4f electrons held in the core, so their moment and levels are left out. Its PAW file is pslibrary's, regenerated with an added f projector that was set by agreement with VASP.", "Holding 4f in the core leaves false steps in formation energy from one lanthanide to the next. The energy above the hull mostly cancels these steps. A frozen 4f shell overstates the lanthanides' contraction. In our r²SCAN tests against measured cells, insulators' volumes were typically 2% too large with Pr or Nd and 1 to 2% too small with Dy to Tm, against 0.5% too large with Y, La or Lu.", "The gap in r²SCAN is typically 20 to 30% too narrow, by our tests."], "values": {"formation_energy_eV_per_atom": -2.4, "energy_above_hull_meV_per_atom": 8, "band_gap_eV": 1.46, "gap_is_direct": true, "least_direct_gap_eV": 1.46, "density_g_per_cm3": 4.41, "volume_Å3_per_atom": 23.27, "magnetic_order_without_4f_moments": "none", "dimensions_of_bonding": 3, "is_polar": false, "nearest_neighbours_Å": {"Y–S": 2.66, "Tb–S": 2.81}, "neighbours": {"Tb": "8 S at 2.81 to 3.02 Å", "Y1 and Y2": "6 S at 2.66 to 2.78 Å [YS₆ octahedron, angles 82 to 99°]", "Y3": "7 S at 2.69 to 2.94 Å", "S1": "3 Tb (2 at 2.81 and 1 at 2.89 Å) and 2 Y at 2.94 Å", "S2 and S3": "4 Y at 2.66 to 2.91 Å", "S4": "3 Y (2 at 2.78 and 1 at 2.86 Å) and 2 Tb at 2.98 Å", "S5": "3 Y (2 at 2.66 and 1 at 2.69 Å) and 1 Tb at 2.89 Å", "S6": "3 Y (1 at 2.73 and 2 at 2.78 Å) and 2 Tb at 3.02 Å"}, "shortest_distances_of_other_pairs_Å": {"Tb–Y": 3.87, "Tb–Tb": 3.95, "Y–Y": 3.95}, "lowest_mixture_of_other_formulas": [{"formula": "Y2S3", "space_group": "Ia-3", "share_of_atoms": 0.75, "formation_energy_eV_per_atom": -2.408, "structure_is_by_analogy": true}, {"formula": "Tb2S3", "space_group": "Pnma", "share_of_atoms": 0.25, "formation_energy_eV_per_atom": -2.41, "structure_is_from": "the Materials Project"}], "energy_above_that_mixture_meV_per_atom": 8}, "structure": {"cell": {"a": 11.022, "b": 3.948, "c": 11.289, "beta": 108.69}, "sites": [["Tb", "2e", 0.0448, 0.25, 0.1906], ["Y", "2e", 0.1612, 0.25, 0.584], ["Y", "2e", 0.4333, 0.25, 0.3315], ["Y", "2e", 0.6826, 0.25, 0.0034], ["S", "2e", 0.1108, 0.25, 0.9622], ["S", "2e", 0.3981, 0.25, 0.563], ["S", "2e", 0.477, 0.25, 0.1127], ["S", "2e", 0.7449, 0.25, 0.7765], ["S", "2e", 0.8092, 0.25, 0.2509], ["S", "2e", 0.9185, 0.25, 0.5982]], "relaxed_in": "r²SCAN", "before_relaxation": {"source": "a calculated one from the Alexandria database", "space_group": "P2_1/m", "cell": {"a": 11.05, "b": 3.959, "c": 11.319, "beta": 108.68}, "sites": [["Tb", "2e", 0.0445, 0.25, 0.1904], ["Y", "2e", 0.1606, 0.25, 0.5839], ["Y", "2e", 0.4329, 0.25, 0.3315], ["Y", "2e", 0.6826, 0.25, 0.0031], ["S", "2e", 0.1107, 0.25, 0.9625], ["S", "2e", 0.3982, 0.25, 0.5633], ["S", "2e", 0.4773, 0.25, 0.1127], ["S", "2e", 0.7456, 0.25, 0.7767], ["S", "2e", 0.8096, 0.25, 0.2506], ["S", "2e", 0.9178, 0.25, 0.5984]]}}, "notes_on_the_results": {"notes": ["Through its 8 S, Tb shares faces with 2 Tb and 1 Y, edges with 2 Tb and 6 Y, and corners with 6 Y. Through its 6 S, Y1 shares edges with 3 Tb and 4 Y, and corners with 2 Tb and 5 Y (Y–S–Y 121 to 129°). Through its 6 S, Y2 shares edges with 1 Tb and 6 Y, and corners with 2 Tb and 4 Y (Y–S–Y 121 to 142°). Through its 7 S, Y3 shares a face with 1 Tb, edges with 2 Tb and 6 Y, and corners with 2 Tb and 3 Y.", "The formation energy is relative to hcp Tb (taken without spin, though weak 5d moments would lower that metal by about 20 meV per atom in r²SCAN with 4f frozen), hcp Y (ferromagnetic in r²SCAN, unlike the real metal; the moments lower that metal by about 40 meV per Y atom) and orthorhombic S₈.", "The Y₂S₃ in the mixture lies 9 meV per atom below a measured form, which is in space group P2_1/m (COD 4030479).", "The relaxed crystal is itself among the listed phases, one built by analogy with a form of CeY₃S₆.", "No moments survive from a start with parallel spins.", "The band gap is direct, at Γ."]}, "run_times": {"relaxation_and_ground_state": ["The learned potential PET-OMat, first guess at the structure, which DFT may not use (20 atoms): 9 s on 4 vCPUs (Intel Xeon).", "Our DFT code, r²SCAN single point (20 atoms, 24 k-points, spin-polarised): 25 s on 4 vCPUs (AMD EPYC).", "Our DFT code, r²SCAN single point (20 atoms, 90 k-points): 7 s on 16 vCPUs (AMD EPYC).", "Our DFT code, r²SCAN relaxation (20 atoms, 24 k-points, 6 steps): 8 s on 16 vCPUs (AMD EPYC).", "Our DFT code, r²SCAN single point with band energies (20 atoms, 20 k-points, bands at 57 k-points): 8 s on 16 vCPUs (AMD EPYC).", "Our DFT code, r²SCAN single point with band energies (20 atoms, 20 k-points, bands at 5 k-points): 9 s on 4 vCPUs (AMD EPYC).", "Together these used 9.0 vCPU-minutes."]}}